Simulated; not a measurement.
{"formula": "ReSi", "space_group": "P2_13", "property": "relaxed structure and ground state", "method": {"name": "PBE+D3", "program": "dft", "in_general": "The crystal is relaxed with density functional theory in a plane-wave PAW code, using PBE+D3, with spin. That is PBE, a GGA functional, with the D3(BJ) correction for dispersion forces. DFT starts from a learned potential's guess (PET-MAD or PET-OMat) where that lies near the starting structure, and from the starting structure too where the guess goes far. A few collinear magnetic orders are tried wherever a moment survives, and the relaxation keeps the starting symmetry unless such an order lowers it. All this is at 0 K, for perfectly ordered crystals, without zero-point energy, spin–orbit coupling or a Hubbard U."}, "structure": {"cell": {"a": 4.755}, "sites": [["Re", "4a", 0.1142, 0.1142, 0.1142], ["Si", "4a", 0.4051, 0.4051, 0.4051]], "relaxed_in": "PBE+D3", "starting_structure": "a measured one from the Crystallography Open Database", "before_relaxation": {"space_group": "P2_13", "cell": {"a": 4.775}, "sites": [["Re", "4a", 0.11, 0.11, 0.11], ["Si", "4a", 0.41, 0.41, 0.41]]}}, "values": {"volume_Å3_per_atom": 13.44, "density_g_per_cm3": 13.24, "formation_energy_eV_per_atom": -0.38, "band_gap_eV": 0.0, "magnetic_order": "none"}, "measured": ["Measured at an unlisted temperature: a = 4.775 Å (McNees and Searcy, Journal of the American Chemical Society 77, 5290, 1955; COD 4124670). The relaxed volume is 1.2% smaller. In the measured cell, the relaxed fractional coordinates put every atom within 0.05 Å of its measured place."], "notes_on_the_results": {"notes": ["Relaxed ReSi: space group P2_13, 8 atoms in the primitive cell, 13.44 Å³ per atom, 13.24 g/cm³", "Neighbours: Re has 7 Si (1 at 2.40, 3 at 2.49 and 3 at 2.66 Å) and 6 Re at 2.92 Å. Si has 7 Re (1 at 2.40, 3 at 2.49 and 3 at 2.66 Å). The shortest Si–Si distance is 2.94 Å.", "Formation energy: −0.380 eV per atom, from hcp Re (space group P6_3/mmc) and Si (space group Fd-3m).", "Magnetism: no moments. No lower state came from starting with parallel or opposed spins.", "Band gap (PBE+D3): none, so it is a metal. The density of states at the Fermi level, averaged over about 0.1 eV, is 0.65 per eV per atom."]}, "run_times": {"this_calculation": ["PBE+D3 single point, 7 runs (8 atoms): from 4 s (432 k-points, light settings) to 11 s (432 k-points, spin-polarised, light settings) on 4 vCPUs (AMD EPYC), summing to 42 s.", "PBE+D3 single point, 4 runs (16 atoms, spin-polarised, light settings): from 6 s (6×6×6 k-mesh) to 14 s (216 k-points) on 16 vCPUs, summing to 36 s.", "PBE+D3 relaxation (8 atoms, 432 k-points, 5 steps): 7 s on 4 vCPUs (AMD EPYC).", "PBE+D3 single point with band energies (8 atoms, 432 k-points, bands at 121 k-points): 7 s on 4 vCPUs (AMD EPYC).", "s-dftd3, D3 dispersion energies at several volumes (8 atoms): 1 s on 4 vCPUs (Intel Xeon).", "Together these used 13 vCPU-minutes."]}}